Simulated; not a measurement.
{"material": "amorphous SiO₂/largely crystalline HfO₂ with an oxide layer of 50% Mo and 50% Tm", "family": "dipole layers between amorphous silica and largely crystalline hafnia", "design": {"dopant": "Mo", "codopant": "Tm", "share": 50}, "added_cations_1e14_per_cm2": {"Mo": 3.63, "Tm": 3.63}, "method": "Learned potentials made this structure. NEP89 quenched the two films, and PET-MAD relaxed them, and then, with every mass set to 25 u, melted the middle of the stack at 5000 K, held it at 3200 K for 4.5 ps, cooled it to 1400 K in 9 ps and then to 100 K, and relaxed it. r²SCAN in our DFT code at 500 eV (PAW, Γ point, dipole correction) then relaxed it for up to 12 steps, towards 0.12 eV/Å. Atoms tagged 0 stayed where the potentials put them, and those tagged 2 moved as one body. The undoped stacks' and crystalline oxides' values were calculated beforehand in our DFT code, with the same PAW files. A threshold shift is the vacuum step of a blank, which is the same stack with a layer of HfO₂, less this stack's. The learned potential is poor for open 4f shells, so it melted Lu in place of Tm, and only the DFT relaxation tells the two apart. There Tm is trivalent, with its 4f electrons held in the core, so their levels are left out of the gap.", "check_against_measurements": "This method missed its check: for six elements, differences between mean shifts were 0.32 V off, where 0.25 was allowed and predicting no change gives 0.44. That supports a large change's direction, and not its size. The other quantities are unchecked. No measured shift was compared for Mo. No measured shift was compared for Tm.", "limits": "There is no silicon channel, gate metal or fixed charge, and the layer was put at the interface by hand. The potentials have no explicit long-range electrostatics. PET-MAD's energies favour large dipoles more than r²SCAN's do, so it probably exaggerates differences between layers. The slab's free faces can set its gap. The melt's height is fixed by an assumed volume for each oxide, which the added thickness mostly repeats.", "note": "This is one small glass. Its step scatters from glass to glass by 0.6 to 1.2 V, depending on the layer, so only the mean of many is a prediction. A state's shares are as our DFT code divides it among the atoms, and another division would give other shares.", "caution": "Some of these results are doubtful; see the notes after them.", "zero_of_the_shifts": "The blank only adds HfO₂ to HfO₂, which should shift nothing, yet its vacuum step lies 0.26 ± 0.05 V from that of the stack with no layer, for an unknown cause. So the zero of these shifts is unsure by about that much, and those from the blank were mostly more negative than the measured ones. This layer's mean shift is negative from the blank and positive from the stack with no layer, so the calculation doesn't show which way it moves a threshold.", "threshold_shift_of_all_cells_V": {"mean": -0.023, "standard_error": 0.073, "cells": 126, "mean_from_the_stack_with_no_layer": 0.239}, "r2SCAN": {"vacuum_step_hafnia_less_silica_eV": -1.565, "slab_gap_eV": 2.353, "highest_filled_state_shares": {"O": 0.93, "Si": 0.0, "Hf": 0.03, "Tm": 0.03, "Mo": 0.0}, "lowest_empty_state_shares": {"O": 0.39, "Si": 0.0, "Hf": 0.02, "Tm": 0.01, "Mo": 0.58}, "threshold_shift_V": -0.079, "largest_force_left_eV_per_angstrom": 0.154, "dopants": {"Mo": {"effective_coordination_number": 3.85, "oxygen_bond_angstrom": 1.775, "share_of_its_oxygens_on_Si": 0.0, "share_of_its_oxygens_on_Hf": 0.33}, "Tm": {"effective_coordination_number": 5.2, "oxygen_bond_angstrom": 2.206, "share_of_its_oxygens_on_Si": 0.17, "share_of_its_oxygens_on_Hf": 0.57}}, "Si_O_Si_bridges": 48, "oxygens_on_one_Si": 1, "O_O_bonds": 0}, "structure_from_the_learned_potentials": {"cell_angstrom": [10.5, 10.5, 30.0], "elements": "O Si Si O O Si Si O O Si O O Si O O O O O Si O O O O O O O O O Si O O Si O O O Si Si O O O Si O O O Si O O Si O O Si Si Si O Si O O O O Si O O Si Si Si O Si Si O O O O O O Hf O Hf Hf O O O O Hf Hf O Hf O O O O O O Hf Hf O O Hf Hf O O Hf O O Hf Hf O O O O Hf Hf O O Hf O O Hf O O O O O Hf O O Hf O Hf O Hf O O O O Hf O O O Hf O O O O Hf O O O O Tm Tm Mo O Mo O O Tm O O O O Mo O O O O O O Mo Tm O", "tags": "01110100000101101000111101010101000000001111011110100011100101011101100111221122212122111222121122112212222111121121112212121211122222121122112111111111111111111111111111", "positions_angstrom": [[0.079, 10.281, 7.742], [7.398, 2.729, 11.632], [6.93, 5.534, 10.931], [1.186, 3.511, 9.857], [1.404, 2.57, 7.538], [6.454, 3.191, 9.116], [5.028, 10.358, 7.106], [2.867, 2.865, 5.428], [10.083, 4.404, 7.761], [9.795, 4.608, 6.15], [2.537, 8.238, 8.51], [7.588, 2.489, 10.05], [1.362, 2.436, 5.916], [9.087, 8.581, 11.776], [4.559, 0.221, 11.059], [9.0, 10.304, 5.582], [7.801, 6.81, 10.46], [5.268, 10.115, 8.685], [1.043, 3.939, 8.338], [8.203, 4.44, 5.799], [8.678, 9.129, 9.233], [5.594, 6.068, 11.661], [0.58, 2.534, 12.054], [0.692, 8.97, 10.22], [4.459, 1.349, 6.802], [0.232, 10.466, 12.337], [0.972, 0.906, 5.526], [4.483, 8.107, 10.342], [0.024, 10.211, 6.104], [0.034, 5.518, 12.558], [4.045, 9.175, 6.573], [4.655, 1.832, 11.03], [6.815, 3.069, 7.582], [0.403, 8.743, 5.583], [2.076, 5.134, 7.943], [9.358, 0.05, 8.794], [3.682, 5.298, 8.165], [0.218, 3.483, 5.389], [10.279, 6.094, 5.7], [7.656, 1.917, 5.463], [4.23, 6.623, 10.963], [1.019, 7.826, 12.611], [7.666, 4.364, 11.929], [3.17, 2.354, 11.356], [0.621, 7.326, 6.323], [3.884, 5.571, 9.759], [5.888, 2.299, 12.047], [5.231, 9.526, 10.2], [6.7, 9.259, 10.828], [2.228, 7.192, 6.112], [0.172, 8.923, 11.786], [4.264, 2.882, 6.274], [7.805, 0.562, 6.328], [8.265, 0.832, 7.873], [10.086, 1.278, 11.658], [5.082, 2.447, 9.58], [6.507, 4.746, 9.576], [6.435, 10.212, 6.324], [4.238, 3.925, 7.531], [1.366, 6.191, 11.867], [4.31, 6.599, 7.411], [1.17, 6.498, 10.242], [3.308, 7.849, 7.121], [1.859, 3.29, 11.304], [1.135, 7.764, 9.21], [9.807, 0.946, 10.092], [7.058, 3.302, 6.011], [8.053, 8.423, 10.56], [3.076, 6.827, 12.099], [5.545, 3.432, 5.394], [0.199, 7.421, 7.908], [8.697, 1.992, 12.312], [1.671, 7.379, 20.61], [4.404, 7.345, 20.928], [4.132, 3.858, 23.085], [0.25, 3.86, 24.559], [5.741, 9.151, 20.442], [3.208, 7.274, 19.063], [5.547, 5.613, 22.602], [3.018, 5.608, 22.797], [2.692, 0.356, 24.608], [4.231, 9.159, 19.098], [6.796, 2.107, 24.185], [0.545, 5.623, 20.421], [8.269, 5.608, 22.797], [6.796, 9.106, 24.185], [8.311, 0.74, 17.047], [1.754, 0.08, 20.282], [9.7, 3.93, 20.954], [7.941, 7.356, 24.609], [5.501, 3.861, 24.557], [5.545, 2.11, 22.6], [3.123, 3.922, 19.3], [1.547, 9.105, 24.187], [1.292, 7.573, 15.685], [8.496, 10.394, 14.293], [1.546, 5.606, 24.188], [4.133, 7.358, 23.086], [4.529, 5.586, 18.993], [9.459, 5.576, 18.919], [1.546, 2.107, 24.185], [0.251, 0.36, 24.558], [1.76, 3.984, 20.767], [9.384, 3.858, 23.085], [9.383, 7.359, 23.085], [0.25, 7.362, 24.561], [0.296, 2.111, 22.602], [2.121, 2.252, 18.865], [7.174, 2.119, 18.899], [8.341, 7.514, 19.079], [5.728, 5.658, 20.575], [3.019, 9.107, 22.797], [4.985, 4.109, 16.782], [8.581, 3.698, 19.283], [7.942, 0.356, 24.608], [8.067, 4.007, 17.247], [5.204, 6.021, 16.576], [4.425, 3.82, 20.939], [2.691, 7.354, 24.61], [3.018, 2.109, 22.796], [9.597, 7.379, 20.845], [8.268, 9.108, 22.797], [3.273, 0.532, 19.046], [2.692, 3.857, 24.611], [9.646, 0.219, 20.913], [9.382, 0.358, 23.084], [9.768, 5.113, 15.416], [5.818, 2.118, 20.486], [4.426, 0.48, 20.897], [4.132, 0.358, 23.084], [5.5, 0.362, 24.558], [0.297, 5.612, 22.603], [8.268, 2.109, 22.795], [5.5, 7.361, 24.561], [0.481, 9.038, 20.465], [0.297, 9.111, 22.601], [7.146, 9.188, 18.901], [9.683, 9.141, 18.83], [6.797, 5.606, 24.187], [5.547, 9.111, 22.602], [6.917, 7.272, 20.514], [6.955, 4.045, 20.456], [7.942, 3.856, 24.61], [8.396, 0.38, 19.186], [2.965, 1.737, 14.654], [6.939, 0.39, 20.694], [7.058, 6.439, 17.799], [9.295, 7.375, 16.961], [6.25, 2.5, 16.916], [9.709, 3.949, 13.556], [8.45, 5.63, 16.488], [5.319, 0.846, 15.934], [3.661, 0.432, 15.472], [10.188, 2.188, 14.807], [1.943, 5.55, 18.83], [3.008, 7.497, 14.284], [2.855, 0.162, 17.067], [4.625, 2.126, 18.838], [7.506, 2.457, 15.013], [3.755, 7.233, 17.156], [0.392, 8.442, 16.909], [2.197, 4.679, 11.964], [7.197, 5.8, 15.323], [4.565, 6.358, 14.781], [1.542, 8.497, 18.322], [9.687, 2.068, 19.015], [0.118, 9.977, 16.248], [8.762, 1.206, 15.332], [0.682, 2.047, 20.487], [3.6, 9.469, 14.419]]}, "structure_after_r2SCAN": {"cell_angstrom": [10.5, 10.5, 30.0], "elements": "O Si Si O O Si Si O O Si O O Si O O O O O Si O O O O O O O O O Si O O Si O O O Si Si O O O Si O O O Si O O Si O O Si Si Si O Si O O O O Si O O Si Si Si O Si Si O O O O O O Hf O Hf Hf O O O O Hf Hf O Hf O O O O O O Hf Hf O O Hf Hf O O Hf O O Hf Hf O O O O Hf Hf O O Hf O O Hf O O O O O Hf O O Hf O Hf O Hf O O O O Hf O O O Hf O O O O Hf O O O O Tm Tm Mo O Mo O O Tm O O O O Mo O O O O O O Mo Tm O", "tags": "01110100000101101000111101010101000000001111011110100011100101011101100111221122212122111222121122112212222111121121112212121211122222121122112111111111111111111111111111", "positions_angstrom": [[0.079, 10.281, 7.742], [7.365, 2.774, 11.614], [6.913, 5.574, 10.874], [1.176, 3.534, 9.854], [1.404, 2.57, 7.538], [6.424, 3.213, 9.1], [5.028, 10.358, 7.106], [2.867, 2.865, 5.428], [10.083, 4.404, 7.761], [9.795, 4.608, 6.15], [2.537, 8.238, 8.51], [7.549, 2.516, 10.037], [1.362, 2.436, 5.916], [9.099, 8.589, 11.764], [4.575, 0.253, 11.057], [9.0, 10.304, 5.582], [7.801, 6.837, 10.42], [5.268, 10.115, 8.685], [1.043, 3.939, 8.338], [8.203, 4.44, 5.799], [8.681, 9.131, 9.224], [5.594, 6.083, 11.638], [0.545, 2.59, 12.02], [0.684, 9.031, 10.185], [4.459, 1.349, 6.802], [0.178, 10.535, 12.318], [0.972, 0.906, 5.526], [4.5, 8.133, 10.34], [0.024, 10.211, 6.104], [0.068, 5.68, 12.569], [4.045, 9.175, 6.573], [4.63, 1.866, 11.004], [6.815, 3.069, 7.582], [0.403, 8.743, 5.583], [2.076, 5.134, 7.943], [9.358, 0.05, 8.794], [3.682, 5.298, 8.165], [0.218, 3.483, 5.389], [10.279, 6.094, 5.7], [7.656, 1.917, 5.463], [4.225, 6.655, 10.965], [1.07, 7.963, 12.579], [7.667, 4.419, 11.867], [3.146, 2.373, 11.335], [0.621, 7.326, 6.323], [3.881, 5.597, 9.757], [5.845, 2.377, 12.02], [5.245, 9.551, 10.205], [6.715, 9.29, 10.83], [2.228, 7.192, 6.112], [0.166, 9.0, 11.749], [4.264, 2.882, 6.274], [7.805, 0.562, 6.328], [8.265, 0.832, 7.873], [10.061, 1.354, 11.62], [5.05, 2.471, 9.551], [6.491, 4.778, 9.528], [6.435, 10.212, 6.324], [4.238, 3.925, 7.531], [1.428, 6.253, 11.857], [4.31, 6.599, 7.411], [1.163, 6.55, 10.243], [3.308, 7.849, 7.121], [1.839, 3.323, 11.311], [1.128, 7.796, 9.203], [9.798, 0.981, 10.062], [7.058, 3.302, 6.011], [8.056, 8.442, 10.554], [3.066, 6.875, 12.085], [5.545, 3.432, 5.394], [0.199, 7.421, 7.908], [8.668, 2.039, 12.246], [1.146, 8.051, 20.134], [3.844, 8.006, 20.443], [3.586, 4.54, 22.628], [-0.296, 4.543, 24.103], [5.182, 9.817, 19.984], [2.656, 7.938, 18.553], [5.001, 6.295, 22.146], [2.472, 6.29, 22.34], [2.146, 1.039, 24.151], [3.706, 9.812, 18.593], [6.25, 2.789, 23.729], [0.013, 6.296, 19.971], [7.723, 6.29, 22.341], [6.25, 9.788, 23.729], [7.67, 1.347, 16.681], [1.215, 0.755, 19.816], [9.164, 4.609, 20.503], [7.395, 8.038, 24.152], [4.955, 4.543, 24.101], [4.999, 2.793, 22.143], [2.568, 4.587, 18.844], [1.001, 9.788, 23.73], [0.772, 8.503, 15.292], [8.157, 10.734, 14.1], [1.0, 6.289, 23.731], [3.587, 8.04, 22.63], [4.02, 6.263, 18.468], [8.951, 6.226, 18.452], [1.0, 2.789, 23.729], [-0.295, 1.043, 24.102], [1.224, 4.665, 20.313], [8.838, 4.54, 22.629], [8.837, 8.041, 22.629], [-0.296, 8.044, 24.105], [-0.25, 2.794, 22.145], [1.565, 2.928, 18.41], [6.612, 2.792, 18.469], [7.804, 8.184, 18.655], [5.174, 6.336, 20.117], [2.473, 9.789, 22.341], [4.709, 4.78, 16.176], [8.017, 4.363, 18.856], [7.396, 1.039, 24.151], [7.604, 4.627, 16.833], [4.862, 6.696, 16.269], [3.87, 4.522, 20.479], [2.145, 8.037, 24.153], [2.472, 2.792, 22.34], [9.07, 8.039, 20.397], [7.722, 9.79, 22.341], [2.734, 1.22, 18.58], [2.146, 4.539, 24.154], [9.112, 0.903, 20.479], [8.836, 1.041, 22.628], [9.654, 5.538, 15.326], [5.249, 2.808, 20.024], [3.87, 1.146, 20.422], [3.586, 1.041, 22.628], [4.954, 1.044, 24.101], [-0.248, 6.294, 22.146], [7.723, 2.791, 22.339], [4.954, 8.043, 24.104], [-0.042, 9.718, 20.036], [-0.249, 9.793, 22.145], [6.603, 9.846, 18.484], [9.148, 9.822, 18.417], [6.251, 6.289, 23.73], [5.001, 9.793, 22.146], [6.374, 7.937, 20.081], [6.396, 4.727, 20.022], [7.396, 4.539, 24.153], [7.833, 1.053, 18.796], [2.469, 2.48, 14.209], [6.37, 1.069, 20.265], [6.608, 7.075, 17.386], [8.874, 8.053, 16.574], [5.934, 3.136, 16.347], [9.504, 4.229, 13.509], [8.24, 6.211, 16.126], [4.868, 1.556, 15.355], [3.179, 1.16, 14.994], [9.987, 2.513, 14.692], [1.402, 6.223, 18.369], [2.773, 8.097, 14.231], [2.393, 0.875, 16.594], [4.057, 2.827, 18.386], [7.401, 3.004, 14.539], [3.121, 7.762, 16.561], [-0.15, 9.236, 16.544], [2.19, 4.721, 11.937], [7.161, 6.389, 14.838], [4.643, 7.333, 14.481], [1.048, 9.217, 17.907], [9.115, 2.732, 18.574], [-0.468, 10.836, 16.037], [8.467, 1.599, 15.054], [0.13, 2.718, 20.029], [3.055, 10.177, 13.998]]}, "notes_on_the_results": {"known_limit": "Where our DFT code holds a lanthanide's 4f shell in the core, it uses pslibrary's PAW files with an added f projector. That projector was set by agreement with VASP, so a repeat in VASP isn't wholly independent. "}, "run_times": ["melt and quench of 2 cells with the learned potential PET-MAD, 64 runs (170 atoms): 2,460 to 6,256 s each on 4 vCPUs (AMD EPYC, Intel Xeon).", "r²SCAN relaxation in our DFT code, 127 runs (170 atoms): 142 to 1,276 s each on 16 vCPUs (AMD EPYC, Intel Xeon).", "HSE06 single point in our DFT code, 4 runs (170 atoms): 620 to 1,234 s each on 16 vCPUs (AMD EPYC, Intel Xeon)."]}